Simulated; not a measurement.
{"formula": "OsCl4F2", "space_group": "P-1", "property": "electric field gradients and quadrupole couplings", "method": {"name": "r²SCAN+rVV10", "program": "dft", "known_error": "These runs use the DFT code's usual PAW data, as the ground state did."}, "notes": ["The gradients are for atoms at rest. Vzz is the tensor's principal value of largest size. A coupling is the size of eQVzz/h, for the isotope's tabulated quadrupole moment Q (Stone, IAEA, INDC(NDS)-0833, 2021). A site's number counts its element's sites in the structure's order.", "Spin–orbit coupling is left out, which can move the gradients at and beside Os. In our tests it moved some heavy elements' by next to nothing, and Bi's in Bi₂Se₃ by over half.", "We haven't compared a gradient at Os with measurement, so the known error doesn't cover it.", "The gradients are those of the magnetic state, whose order, uneven filling of the orbitals or slight distortion can give a site a gradient or an asymmetry that the structure's symmetry forbids. Where it makes a site's atoms differ, the largest is given. An NQR line leaves out the hyperfine field of that order, which would split it.", "The gradient at Os depends on how its open d shell is filled, which spin–orbit coupling, left out here, can change. In our tests on four salts of Fe with nearly degenerate d orbitals, the splittings were mostly 1.6 to 3 times too large.", "The remaining notes are on the crystal's structure and ground state.", "The crystal's molecules are separate and have unpaired electrons, so the run could miss a gap that needs those to stay on their own molecules, or the molecules to distort or pair up.", "Without a U, r²SCAN+rVV10 can turn an insulating oxide or halide with moments into a metal.", "The magnetic orders were compared without spin–orbit coupling, which is strong on Os, and can change which is lowest.", "r²SCAN+rVV10 can give a metal moments that are too large, or that the real one lacks, and can choose the wrong order."], "values": {"sites": {"Os": {"Vzz_1e21_V_per_m2": 4.37, "asymmetry": 0.35, "Vzz_axis": "at 68° to its shortest bond (to F)", "isotope": "189Os", "quadrupole_coupling_size_MHz": 90.8, "highest_NQR_line_MHz": 46.3}, "Cl1": {"Vzz_1e21_V_per_m2": 15.3, "asymmetry": 0.6, "isotope": "35Cl", "quadrupole_coupling_size_MHz": 30.2, "highest_NQR_line_MHz": 16.0}, "Cl2": {"Vzz_1e21_V_per_m2": 14.4, "asymmetry": 0.64, "isotope": "35Cl", "quadrupole_coupling_size_MHz": 28.4, "highest_NQR_line_MHz": 15.2}, "F": {"Vzz_1e21_V_per_m2": 12.7, "asymmetry": 0.1}}}, "structure": {"cell": {"a": 5.081, "b": 6.013, "c": 5.795, "alpha": 116.51, "beta": 113.32, "gamma": 92.14}, "sites": [["Os", "1a", 0, 0, 0], ["Cl", "2i", 0.1559, 0.6344, 0.8728], ["Cl", "2i", 0.4338, 0.2099, 0.4155], ["F", "2i", 0.1649, 0.0963, 0.8104]], "relaxed_in": "r²SCAN+rVV10", "starting_structure": "a calculated one from the Alexandria database"}, "ground_state": {"method": "r²SCAN+rVV10", "program": "dft", "energy_above_hull_meV_per_atom": 19, "magnetic_order": "ferromagnetic"}, "notes_on_the_results": {"notes": ["By Löwdin's projections in the DFT code, Os's d orbitals hold 5.87 electrons, and dxy + dx²−y² − (dxz + dyz)/2 − dz² is −0.06, with z along the axis of Vzz. These counts move charge from anions to cations, so they compare only between sites with like neighbours, and to about 0.03 electron. A positive imbalance makes Vzz more positive, but uneven p orbitals, which aren't counted, often outweigh it.", "At Cl1, Cl2 and F, a coarser mesh of k-points may change the gradient by up to a quarter, or by 0.04 × 10²¹ V/m² where it is small."]}, "run_times": {"this_property": ["r²SCAN+rVV10 single point with electric field gradients (7 atoms, 2,912 k-points, spin-polarised): 65 s on 16 vCPUs (Intel Xeon).", "r²SCAN+rVV10 single point with electric field gradients on a coarser k-mesh as a check (7 atoms, 1,430 k-points, spin-polarised): 93 s on 16 vCPUs (Intel Xeon).", "r²SCAN+rVV10 single point (7 atoms, 720 k-points, spin-polarised): 52 s on 16 vCPUs (Intel Xeon).", "Together these used 56 vCPU-minutes."]}}